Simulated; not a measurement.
{"formula": "HfTiC2", "space_group": "P4/mmm", "property": "relaxed structure and formation energy", "method": {"name": "r²SCAN", "program": "dft", "known_error": "On alloys and other crystals with few anions or none in our tests, it missed measured formation enthalpies by 0.05 eV per atom and volumes by 1.5% on average. Its competing phases and elements may have used any of our builds. Put on one zero, their energies agreed within 0.13 meV per atom in nine of ten, but about one magnetic run in fifty ended in another state."}, "notes": ["A learned potential took the relaxation's first steps, and DFT finished it. No distortion of lower symmetry was looked for, except any that an order of spins or orbitals brings, so the crystal may be unstable against one.", "The values with spin–orbit coupling rest on a further run, with no atom moved. All the others leave it out.", "The hull is built from a list of measured and predicted phases of these elements, in the same method. Most of those were relaxed by a learned potential and then loosely by DFT, which in a few left the potential's cell as it was.", "In our tests the cohesive energies of 22 transition metals missed by 0.4 eV per atom on average, and a compound carries its elements' errors in proportion.", "The states at the Fermi level are averaged over about 0.1 eV.", "A label such as C1 counts that element's sites, in the structure's order.", "The formation energy is relative to hcp Hf, ω-Ti (lower in r²SCAN than its usual form) and graphite."], "values": {"formation_energy_eV_per_atom": -0.967, "energy_above_hull_meV_per_atom": 66, "cohesive_energy_eV_per_atom": 7.54, "band_gap_eV": 0.0, "states_at_fermi_level_per_eV_per_atom": 0.12, "unenhanced_sommerfeld_coefficient_mJ_per_K2_per_mol_of_atoms": 0.29, "density_g_per_cm3": 9.11, "volume_Å3_per_atom": 11.4, "magnetic_order": "none", "formation_energy_with_spin_orbit_eV_per_atom": -0.969, "band_gap_with_spin_orbit_eV": 0.0, "states_at_fermi_level_with_spin_orbit_per_eV_per_atom": 0.13, "dimensions_of_bonding": 3, "is_polar": false, "nearest_neighbours_Å": {"Hf–C": 2.24, "Ti–C": 2.24}, "neighbours": {"Hf": "6 C (2 at 2.24 and 4 at 2.25 Å), 8 Ti at 3.18 Å and 4 Hf at 3.19 Å [HfC₆ octahedron]", "Ti": "6 C (2 at 2.24 and 4 at 2.25 Å), 8 Hf at 3.18 Å and 4 Ti at 3.19 Å [TiC₆ octahedron]", "C1": "2 Hf at 2.24 Å and 4 Ti at 2.25 Å", "C2": "2 Ti at 2.24 Å and 4 Hf at 2.25 Å"}, "lowest_mixture_of_other_formulas": [{"formula": "HfC", "space_group": "Fm-3m", "share_of_atoms": 0.5, "formation_energy_eV_per_atom": -1.086, "structure_is_from": "the Materials Project"}, {"formula": "TiC", "space_group": "Fm-3m", "share_of_atoms": 0.5, "formation_energy_eV_per_atom": -0.98, "structure_is_from": "the Materials Project"}], "energy_above_that_mixture_meV_per_atom": 66}, "structure": {"cell": {"a": 3.188, "c": 4.489}, "sites": [["Hf", "1a", 0, 0, 0], ["Ti", "1d", 0.5, 0.5, 0.5], ["C", "1b", 0, 0, 0.5], ["C", "1c", 0.5, 0.5, 0]], "relaxed_in": "r²SCAN", "before_relaxation": {"source": "a calculated one from the Open Quantum Materials Database", "space_group": "P4/mmm", "cell": {"a": 3.188, "c": 4.495}, "sites": [["Hf", "1a", 0, 0, 0], ["Ti", "1d", 0.5, 0.5, 0.5], ["C", "1b", 0, 0, 0.5], ["C", "1c", 0.5, 0.5, 0]]}}, "notes_on_the_results": {"notes": ["Through its 6 C, Hf shares edges with 4 Hf and 8 Ti, and corners with 6 Hf (Hf–C–Hf 180°). Through its 6 C, Ti shares edges with 8 Hf and 4 Ti, and corners with 6 Ti (Ti–C–Ti 180°).", "Another structure of this formula, one from the Materials Project in space group R-3m, lies 19 meV per atom below the crystal. That structure has a formation energy of −0.986 eV per atom and 11.3 Å³ per atom, and is listed with 4 atoms in its primitive cell. On its own mesh of k-points, that structure's gap is zero in r²SCAN.", "No lower state came from starting with parallel spins.", "Its electrons could fill whole bands, but these overlap the next by at least 1.36 eV."]}, "run_times": {"relaxation_and_ground_state": ["The learned potential PET-MAD, first guess at the structure, which DFT may not use (4 atoms): 12 s on 4 vCPUs (AMD EPYC).", "r²SCAN single point, 4 runs (4 atoms): from 6 s (720 k-points, light settings) to 9 s (720 k-points, spin-polarised, light settings) on 4 vCPUs (AMD EPYC), summing to 29 s.", "r²SCAN relaxation (4 atoms, 768 k-points, 5 steps): 10 s on 4 vCPUs (AMD EPYC).", "r²SCAN relaxation (4 atoms, 4,500 k-points, 4 steps): 9 s on 16 vCPUs (AMD EPYC).", "r²SCAN single point with band energies (4 atoms, 864 k-points, bands at 414 k-points): 13 s on 4 vCPUs (AMD EPYC).", "r²SCAN single point with density of states (4 atoms, 2,916 k-points): 16 s on 4 vCPUs (AMD EPYC).", "r²SCAN+SOC single point with density of states (4 atoms, 2,916 k-points): 15 s on 16 vCPUs (AMD EPYC).", "Together these used 12 vCPU-minutes."]}}